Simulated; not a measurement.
{"formula": "ScTiSb", "space_group": "I4/mmm", "property": "Bader charges", "method": {"name": "r²SCAN, with Bader's analysis of the density", "program": "our DFT code", "known_error": "In our tests on over 100 crystals, our DFT code's and VASP's mean charges of an element differed by 0.01 e in the median, and by about 0.3 e at most, in perchlorates, where our DFT code's match a calculation with all the electrons."}, "notes": ["A Bader charge is not an oxidation state: in a salt it's usually smaller, and in an alloy it also counts how the atoms share the space.", "Our own script averages the atoms' charges, and gives any maximum of the density on a bond between two like atoms of a non-metal or metalloid to those atoms.", "Electrons between the atoms, as in an electride, count as an atom's unless the density has a maximum there.", "The values leave out spin–orbit coupling.", "The remaining notes are on the crystal's structure and ground state.", "r²SCAN can give a metal moments that are too large, or that the real one lacks, and can choose the wrong order."], "caution": "The crystal's structure or ground state is in some doubt; see the notes after the results.", "structure": {"cell": {"a": 4.086, "c": 15.28}, "sites": [["Sc", "4e", 0, 0, 0.1715], ["Ti", "4c", 0, 0.5, 0], ["Sb", "4e", 0, 0, 0.365]], "relaxed_in": "r²SCAN", "starting_structure": "a calculated one from the Open Quantum Materials Database"}, "values": {"mean_charges_e": {"Sc": 1.43, "Ti": 0.61, "Sb": -2.04}, "mean_basin_volumes_Å3": {"Sc": 12.8, "Ti": 15.5, "Sb": 35.4}}, "ground_state": {"method": "r²SCAN", "program": "our DFT code", "energy_above_hull_meV_per_atom": 10, "magnetic_order": "antiferromagnetic"}, "notes_on_the_results": {"notes": ["The remaining notes are on the crystal's structure and ground state.", "The crystal lies 10 meV per atom above another structure of this formula, one from Alexandria in space group P4/nmm.", "In its magnetic order, a distortion strains the crystal by up to 0.3%, which is averaged out in the structure that is given."]}, "run_times": {"this_property": ["Our DFT code, r²SCAN single point with Bader charges (12 atoms, 400 k-points, spin-polarised): 53 s on 16 vCPUs (AMD EPYC)."]}}